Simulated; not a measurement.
{"formula": "Nb2CrSi2", "space_group": "P4/mbm", "property": "orbital make-up of the electronic states", "method": {"name": "r²SCAN, with Löwdin's projections of the states", "program": "our DFT code", "known_error": "In our tests on 61 crystals, our DFT code and VASP agreed within 0.05 eV on a centre and 1 point on a share nine times in ten, but another choice of orbitals often changes a share by 10 to 60% of itself, and typically moves a centre by 0.1 eV, or by 0.3 for an early metal's d and 0.7 for a metal's p."}, "notes": ["Our DFT code projects the states on free atoms' orbitals, made orthogonal by Löwdin's method, and our own script averages over energy, so counts and shares are approximate.", "A shell's centre is the mean energy of the middle 80% of its filled states, over all its element's atoms, and its marks are the means around their 10% and 90% points. Its count includes its share of the bonds, so a formally empty shell has one too.", "Energies are from the Fermi level, and states are counted down to −17 eV. A shell may have gaps between its marks, so its centre is a mean and needn't be a level. Weight in a distant band can pull a mark far out, and the centre too.", "Densities of states are of both spins, and are converged to about 5%, except beside narrow peaks and in dips. Those at the Fermi level are averaged over about 0.1 eV, so beside a steep edge they take in its tail.", "The rest of the states lies in shells that aren't named, such as most elements' outer s, or in no orbital, as between the atoms. Most metals' empty p shells aren't projected on, so their neighbours' counts and shares take in part of that weight.", "The remaining notes are on the crystal's structure and ground state.", "r²SCAN puts the magnetic metals Cr, Fe and Co too low in energy beside many of their compounds, so one that has been made can seem unstable, most of all where that element is among its competing phases.", "r²SCAN can give a metal moments that are too large, or that the real one lacks, and can choose the wrong order."], "values": {"filled_shells": {"Nb 4d": {"electrons_per_atom": 4.5, "centre_eV": -2.58, "lower_mark_eV": -6.3, "upper_mark_eV": -0.6}, "Cr 3d": {"electrons_per_atom": 5.0, "centre_eV": -1.89, "lower_mark_eV": -4.1, "upper_mark_eV": -0.5}, "Si 3p": {"electrons_per_atom": 2.8, "centre_eV": -3.95, "lower_mark_eV": -6.9, "upper_mark_eV": -1.9}}, "states_at_the_fermi_level_per_eV_per_atom": 0.43, "mean_states_per_eV_per_atom_in_ranges_from_the_fermi_level": {"−1.5 to 0 eV": 0.68, "−0.3 to 0 eV": 0.42, "0 to 0.3 eV": 0.35, "0 to 1.5 eV": 0.51}, "shares_at_the_fermi_level_percent": {"Nb 4d": 60, "Cr 3d": 30, "Si 3p": 4, "the rest": 6}, "states_at_the_fermi_level_per_eV_per_atom_of_its_element": {"Nb 4d": 0.65, "Cr 3d": 0.65, "Si 3p": 0.047}}, "structure": {"cell": {"a": 6.498, "c": 3.575}, "sites": [["Nb", "4g", 0.1715, 0.6715, 0], ["Cr", "2b", 0, 0, 0.5], ["Si", "4h", 0.3705, 0.8705, 0.5]], "relaxed_in": "r²SCAN", "starting_structure": "a calculated one from the Alexandria database"}, "ground_state": {"method": "r²SCAN", "program": "our DFT code", "energy_above_hull_meV_per_atom": 21, "magnetic_order": "ferromagnetic"}, "notes_on_the_results": {"notes": ["Within 1.5 eV of the Fermi level the density of states, per eV and atom and averaged over about 0.1 eV, is highest (1.31) at −0.75 eV. It stays above half of that from −0.93 to −0.33 eV. Within 1.5 eV of the Fermi level it is lowest (0.23) at +0.45 eV."]}, "run_times": {"this_property": ["Our DFT code, r²SCAN single point with density of states (10 atoms, 360 k-points, 1,800-point k-mesh for the density of states, spin-polarised): 50 s on 16 vCPUs (Intel Xeon)."]}}